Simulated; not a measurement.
{"formula": "NbI5", "space_group": "P-1", "property": "each d shell's own U and V, and the gap and moments with them", "method": {"name": "linear response for U and V in r²SCAN, starting from the crystal as relaxed in r²SCAN+rVV10", "program": "dft", "settings": {"element": "Nb"}, "run_in": "r²SCAN+U+V", "as_run": ["The DFT code calculated U and V by linear response in r²SCAN, without spin and with no atom moved, and repeated that until they were self-consistent."], "by_quantity": ["band gap: r²SCAN with its own U and V"], "in_general": "U, the repulsion within a d shell, and V, that with the ligands' p shells, come from their occupations' response to shifted levels, self-consistently in r²SCAN, on the ground state's structure and magnetic order. A U belongs to its functional and orbitals, here the 2+ ions'. Gaps missed measured ones by 0.4 eV on average in chlorides, bromides and chalcogenides, and 1 in oxides. MnF₂'s is over 3 eV too narrow. The DFT code calculates the states, their responses and each U and V. Our own scripts take means, gaps and orbitals' shares from its outputs, and the middle of any V that it gives only as a range.", "caveats": ["U and V are calculated, but the orbitals on which they act were chosen here partly for giving gaps nearer to some measured ones, perhaps including this crystal's."]}, "notes": ["The DFT code calculated U and V by linear response in r²SCAN, without spin and with no atom moved, and repeated that until they were self-consistent."], "structure": {"cell": {"a": 7.031, "b": 7.623, "c": 10.353, "alpha": 108.98, "beta": 90.95, "gamma": 116.28}, "sites": [["Nb", "2i", 0.1069, 0.2231, 0.2236], ["I", "2i", 0.0759, 0.8129, 0.558], ["I", "2i", 0.1272, 0.6113, 0.85], ["I", "2i", 0.2479, 0.1897, 0.9542], ["I", "2i", 0.3167, 0.0052, 0.2507], ["I", "2i", 0.4606, 0.592, 0.3369]], "relaxed_in": "r²SCAN+rVV10", "starting_structure": "a measured one from the Crystallography Open Database"}, "values": {"mean_U_by_linear_response_in_r²SCAN_in_eV": 3.19, "mean_V_to_the_ligands_by_linear_response_in_r²SCAN_in_eV": 0.17, "band_gap_by_r²SCAN+U+V_in_eV": 1.21, "band_gap_by_r²SCAN+U_with_its_own_U_and_no_V_in_eV": 1.13, "largest_moment_of_an_atom_by_r²SCAN+U+V_in_μB": 0}, "notes_on_the_results": {"notes": ["U: Nb 3.19 eV. V: Nb–I 0.19 eV at 2.65 Å and 0.11 eV at 2.95 Å, with 0.23 eV at lengths between.", "Raising the d levels of one Nb atom drives electrons out of its shell at 0.901 per eV with the potential held, and at 0.218 once the other electrons have responded. U is roughly the difference of those two rates' reciprocals.", "Occupations of the natural d orbitals, out of 1: Nb, 3.26 electrons, 0.46, 0.43, 0.26, 0.24 × 2 of each spin.", "Band gap: U and V give 1.21 eV, the same U alone gives 1.13 eV, and plain r²SCAN gives 0.85 eV.", "Within 0.3 eV of the k-mesh's band edges, the valence band is 96% I p and 3% Nb d, and the conduction band 76% Nb d and 21% I p. Here d is counted on the 2+ ions' orbitals."]}, "run_times": {"this_calculation": ["r²SCAN+U+V self-consistent Hubbard parameters by DFPT with ground states and bands (12 atoms, 4 k-points, 4-point q-mesh): 13 min on 16 vCPUs (AMD EPYC)."]}}